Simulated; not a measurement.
{"formula": "AlSb", "space_group": "F-43m", "property": "the optical frequencies, with the atoms that move in each", "method": {"name": "lattice dynamics at Γ, starting from the crystal as relaxed in PBE+D3", "program": "our DFT code", "run_in": "PBE+D3", "as_run": ["Our DFT code calculated the vibrations at Γ by perturbation theory in PBE+D3, for the relaxed crystal."], "in_general": "The harmonic frequencies at the zone centre of the primitive cell are calculated in the ground state's own method and magnetic order, for a metal or an insulator. They leave out the longitudinal shift, anharmonicity and the rest of the zone, so they can't show that a crystal is stable. Against 15 or more crystals' measurements, r²SCAN's and HSE06's highest frequency was typically 2 or 3% off, more if soft. Our DFT code gives the force constants, or VASP the forces on displaced atoms, from which our own scripts take them. The scripts impose the crystal's symmetry and the acoustic sum rule, and find the modes."}, "notes": ["Our DFT code calculated the vibrations at Γ by perturbation theory in PBE+D3, for the relaxed crystal."], "values": {"lowest_optical_vibration_at_Γ_in_cm⁻¹": 316, "highest_vibration_at_Γ_without_the_longitudinal_shift_in_cm⁻¹": 316}, "structure": {"cell": {"a": 6.15}, "sites": [["Al", "4a", 0, 0, 0], ["Sb", "4c", 0.25, 0.25, 0.25]], "relaxed_in": "PBE+D3", "starting_structure": "a measured one from the Crystallography Open Database"}, "notes_on_the_results": {"notes": ["Optical vibrations at Γ in cm⁻¹: 316 (×3). Its kinetic energy is 82% Al and 18% Sb. In a polar crystal these are the transverse frequencies.", "Each element's frequency in cm⁻¹, if one of its atoms moved in every primitive cell, all in step, with the other atoms held, as a root mean square over sites and directions: Al 286 and Sb 135. The root mean square of all the frequencies at Γ, with the three acoustic ones as zero, is 224 cm⁻¹."]}, "run_times": {"this_calculation": ["Our DFT code, PBE+D3 DFPT Γ-point phonons with their ground state (2 atoms, 6×6×6 k-mesh): 2 s on 4 vCPUs (Intel Xeon)."]}}